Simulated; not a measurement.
{"formula": "CaBi2Ta2O9", "space_group": "Cmc2_1", "property": "point defect", "of": {"defect": "Sn on Bi's site"}, "method": {"name": "r²SCAN supercell at one k-point, searched from several starting structures in PBEsol, relaxed in VASP, given its energies by single points in our DFT code, corrected for its size, and set against HSE06's band edges", "program": "VASP 6.6.1 for the supercells' structures, with our DFT code for their energies, our DFT code for the band edges and the permittivity, and pydefect 0.10.1 for the correction", "known_error": "Twenty donors' levels were 0.15 eV from measured ones on average, but the seven deeper than 0.1 eV were 0.4 off and the worst 1.4; formation energies were 0.5 eV off for Schottky and Frenkel pairs, nearly all in halides, and a like calculation of neutral oxygen vacancies was 0.8 eV off. All those tests but the oxygen vacancies' had VASP's energies for the supercells, and not our DFT code's. The cells weren't relaxed again in our DFT code, which would usually change the energies only slightly. A capture's relaxation and emission peak are more sensitive to that."}, "notes": ["Charges from +1 to −1 were calculated, in a supercell of 112 atoms whose images lie 11.0 Å apart. There, at one mean-value k-point, away from Γ, VASP relaxed eight defect structures with PBEsol, and then, with r²SCAN, the best at each charge that the defect held. A relaxation stops, often at its first step in the second functional, once it is predicted to gain under 4 meV more in the first or 8 meV in the second, and that gain is counted. One that runs out of steps may have up to 50 meV left. The size correction (after Kumagai and Oba) uses a static permittivity of 55 to 68 by axis.", "Only the nearest neighbours are listed, so longer bonds may be left out. In such a compound of Bi and Ta, HSE06's gap may be too wide as well as too narrow, and the levels' depths err with it. The edges' error also passes into the formation energies of charged states, and of those with a shallow or localised carrier.", "The remaining notes are on the crystal's structure and ground state.", "With spin–orbit coupling a gap in r²SCAN is usually too narrow, so it needn't be nearer the real one than the gap without."], "caution": "The crystal's structure or ground state is in some doubt; see the notes after the results.", "values": {"host_band_gap_eV": 4.25, "stable_charges": [1, -1], "transition_levels": [{"charges": "+1/-1", "above_valence_band_eV": 2.46, "below_conduction_band_eV": 1.79}], "formation_energy_with_fermi_level_at_valence_band_top_eV": {"+1": -1.0, "0": 1.65, "-1": 3.92}, "formation_energy_with_fermi_level_in_mid_gap_eV": 1.12, "growth_for_these_energies": {"favours_the_defect": "most", "chemical_potentials_from_elements_at_0_K_eV": {"Sn": -1.02, "Bi": 0.0}, "in_equilibrium_with": ["elemental Bi", "solid SnO₂ from the Materials Project", "solid CaTa₂O₆ from the Materials Project"]}, "capture_of_a_carrier": {"charge_before": -1, "captures": "hole", "zero_phonon_line_eV": 2.27, "relaxation_energy_eV": 1.11, "mean_phonon_energy_meV": 45, "huang_rhys_factor": 24.3, "classical_barrier_to_nonradiative_capture_eV": 0.31, "emission_peak_if_radiative_eV": 1.17, "emission_width_at_300_K_eV": 0.63}}, "structure": {"cell": {"a": 25.101, "b": 5.435, "c": 5.491}, "sites": [["Ca", "4a", 0, 0.2447, 0], ["Bi", "8b", 0.1989, 0.2213, 0.0418], ["Ta", "8b", 0.0815, 0.2525, 0.4659], ["O", "4a", 0, 0.3274, 0.4297], ["O", "8b", 0.0615, 0.0371, 0.7342], ["O", "8b", 0.0858, 0.4483, 0.1515], ["O", "8b", 0.1543, 0.1722, 0.4522], ["O", "8b", 0.251, 0.484, 0.2635]], "relaxed_in": "r²SCAN", "starting_structure": "a measured one from the Crystallography Open Database"}, "ground_state": {"method": "r²SCAN", "program": "our DFT code", "energy_above_hull_meV_per_atom": 0, "magnetic_order": "none"}, "notes_on_the_results": {"notes": ["Aligned by the mean electrostatic potential, HSE06's valence-band top lies 0.54 eV below r²SCAN's, and its conduction-band bottom 0.28 eV above r²SCAN's, whose gap is 3.43 eV with the supercell's settings. These values leave out spin–orbit coupling, which narrows the ground state's gap by 0.15 eV. Unless it is said below, a deep level stays put while those edges move, so its depth changes by that edge's shift.", "The formation energies and levels are from single points in our DFT code with r²SCAN, at the same k-point, on the structures that VASP relaxed: the perfect cell's and the defect's at charges of +1, 0 and −1. The elements' energies are our DFT code's too, as the chemical potentials are. The structures, the spins, the orbitals that decide which states count and the relaxation that follows a capture are VASP's. So are r²SCAN's own gap and band edges above, and the energy by which the perfect crystal traps a carrier, which therefore compares only roughly with the energies here.", "The level (+1/−1) takes more than one electron at once (negative U), and there the charge 0 lies 0.19 eV higher.", "At a charge of −1, it has 5 O at 2.22 to 2.67 Å, where Bi had 6 O at 2.17 to 2.57 Å (of which 1 O is now 2.81 Å away). At a charge of +1, it has 6 O at 2.04 to 2.26 Å, where Bi had 6 O at 2.17 to 2.57 Å, and lies 0.3 Å off the site.", "At a charge of −1 the defect can capture a hole from the valence-band top, which frees 2.27 eV. The atoms then move, by 4.9 amu^½ Å in mass-weighted distance, and give 1.11 eV to phonons, so the emission peaks at 1.17 eV. Of that relaxation, 0.30 eV is the correction for the cell's size, mostly for the ions' polarisation beyond it. The motion and its forces are only those within the cell. By the forces that set off that motion, the phonons' mean energy is 45 meV, and so the Huang–Rhys factor is 24. That makes the band 0.53 eV wide at half its height in the cold, and 0.63 eV at 300 K. The two states' parabolas cross 0.31 eV up, which is the classical barrier to capture without light. Any error in HSE06's gap passes into these energies. This capture is at the level (0/−1), 2.27 eV above the valence-band top and 1.98 eV below the conduction-band bottom. That isn't among the levels above, since the state at a charge of 0 misses being stable by 0.19 eV where it comes nearest. In that state, with one unpaired electron and 48% of the atoms' spin on one Sn, it has 6 O at 2.08 to 2.56 Å, where Bi had 6 O at 2.17 to 2.57 Å. Stiff modes rule the phonons' mean energy, so the Huang–Rhys factor is a lower bound. The hole is taken from its band's edge, though by this method it first traps itself in this crystal, by 0.53 eV, which would lower the zero-phonon line by as much. In our tests in GaN, this method's emission peaks were 0.15 to 0.9 eV too low.", "O₂ is taken as no richer than at 1000 K and 1 bar, and all else is at 0 K. With the Fermi level less than 1.00 eV above the valence-band top, or less than 0.33 eV below the conduction-band bottom, its energy is below zero, so it would form until it had pushed the Fermi level back.", "The remaining notes are on the crystal's structure and ground state.", "Learned potentials relaxed some other structures of this formula and put them higher, and DFT didn't calculate them, so one may still be lower.", "Without spin–orbit coupling, a wide gap in r²SCAN of an oxide of Bi is typically within about 10% of the measured edge of absorption."]}, "run_times": {"this_property": ["Our DFT code, r²SCAN single point, 5 runs: from 22 s (28 atoms, 36 k-points) to 2.7 min (112 atoms, 1 k-point, spin-polarised) on 4 vCPUs, summing to 8.4 min.", "Our DFT code, HSE06 single point with band energies (28 atoms, 20 k-points, bands at 2 k-points): 2.3 min on 16 vCPUs (AMD EPYC).", "Our DFT code, r²SCAN single point with band energies (28 atoms, 72 k-points, bands at 4 k-points): 21 s on 16 vCPUs (AMD EPYC).", "Our DFT code, r²SCAN DFPT Γ-point phonons, permittivity and Born charges with their ground state (28 atoms, 36 k-points, further k-points of its own for the field's response): 5.5 min on 4 vCPUs (Intel Xeon 6975P-C).", "Our DFT code, r²SCAN DFPT Γ-point phonons with their ground state (28 atoms, 100 k-points): 2.7 min on 16 vCPUs (AMD EPYC).", "pydefect, finite-size charge corrections, 8 runs: 2 to 3 s each on 4 vCPUs (AMD EPYC), summing to 19 s.", "Its runs, timed or not, include those on the perfect crystal, and any on an element, but not those behind its hull of competing phases."]}}